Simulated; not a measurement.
{"formula": "Ca2Mn2O5", "space_group": "Cm", "property": "orbital make-up of the electronic states", "method": {"name": "r²SCAN+U (U = 1.7 eV on Mn), with Löwdin's projections of the states", "program": "our DFT code", "known_error": "In our tests on eleven compounds of Cr to Ni, VASP's U, which acts on other orbitals than our DFT code's, gave the d states 1 to 9 points more of the valence edge, in one made the lowest empty state another band's, and moved the d states' centre up by up to 0.4 eV and the anion's p down by up to 0.6 in the five where those were compared, while another choice of orbitals often changes a share by 10 to 60% of itself."}, "notes": ["Our DFT code projects the states on free atoms' orbitals, made orthogonal by Löwdin's method, and our own script averages over energy, so counts and shares are approximate.", "A shell's centre is the mean energy of the middle 80% of its filled states, over all its element's atoms, and its marks are the means around their 10% and 90% points. Its count includes its share of the bonds, so a formally empty shell has one too.", "What a shell has below the lowest energy that is counted, as in the 2s bands of N, O and F, is left out, so its count can be short.", "Energies are from the Fermi level, and states are counted down to −12 eV. A shell may have gaps between its marks, so its centre is a mean and needn't be a level. Weight in a distant band can pull a mark far out, and the centre too.", "The U lowers the filled states of the shell that it acts on and raises the empty ones, so these figures depend on its size.", "Densities of states are of both spins, and are converged to about 5%, except beside narrow peaks and in dips. Those at the Fermi level are averaged over about 0.1 eV, so beside a steep edge they take in its tail.", "The rest of the states lies in shells that aren't named, such as most elements' outer s, or in no orbital, as between the atoms. Most metals' empty p shells aren't projected on, so their neighbours' counts and shares take in part of that weight.", "The empty d shell of Ca is projected on for the shares, and not for the counts.", "The d shell of Ca is wide enough to take in part of the neighbours' states, so its weight at the Fermi level can be too high.", "The remaining notes are on the crystal's structure and ground state.", "r²SCAN+U can choose the wrong magnetic order, or give one to a crystal that really has none."], "caution": "The crystal's structure or ground state is in some doubt; see the notes after the results.", "values": {"filled_shells": {"Mn 3d": {"electrons_per_atom": 5.0, "centre_eV": -4.23, "lower_mark_eV": -6.4, "upper_mark_eV": -1.4}, "O 2p": {"electrons_per_atom": 5.2, "centre_eV": -3.86, "lower_mark_eV": -6.0, "upper_mark_eV": -2.0}}, "states_at_the_fermi_level_per_eV_per_atom": 0.066, "mean_states_per_eV_per_atom_in_ranges_from_the_fermi_level": {"−1.5 to 0 eV": 0.18, "−0.3 to 0 eV": 0.075, "0 to 0.3 eV": 0.13, "0 to 1.5 eV": 0.1}, "shares_at_the_fermi_level_percent": {"Mn 3d": 51, "O 2p": 40, "Ca 3d": 1, "the rest": 8}, "states_at_the_fermi_level_per_eV_per_atom_of_its_element": {"Ca 3d": 0.003, "Mn 3d": 0.15, "O 2p": 0.048}}, "structure": {"cell": {"a": 7.668, "b": 14.959, "c": 5.374, "beta": 134.14}, "sites": [["Ca", "4b", 0, 0.1417, 0], ["Ca", "4b", 0.0439, 0.356, 0.0311], ["Mn", "2a", 0.0895, 0, 0.6182], ["Mn", "2a", 0.4644, 0, 0.5086], ["Mn", "4b", 0.0173, 0.2489, 0.5042], ["O", "2a", 0.1399, 0, 0.0474], ["O", "2a", 0.4433, 0, 0.85], ["O", "4b", 0.0705, 0.3825, 0.5655], ["O", "4b", 0.2654, 0.2337, 0.004], ["O", "4b", 0.2703, 0.2422, 0.5095], ["O", "4b", 0.4634, 0.379, 0.42]], "relaxed_in": "r²SCAN+U (U = 1.7 eV on Mn)", "starting_structure": "a calculated one from the Materials Project"}, "ground_state": {"method": "r²SCAN+U", "program": "our DFT code", "energy_above_hull_meV_per_atom": 70, "magnetic_order": "ferromagnetic", "kind_of_order_is_decided_in_this_method": false}, "notes_on_the_results": {"notes": ["Within 1.5 eV of the Fermi level the density of states, per eV and atom and averaged over about 0.1 eV, is highest (0.33) at the lower end of that range. Within 1.5 eV of the Fermi level it is lowest (0.056) at +0.95 eV.", "The remaining notes are on the crystal's structure and ground state.", "Another structure of this formula, one from the Materials Project in space group Pbam, lies 37 meV per atom below the crystal.", "The electrons with a U may settle in several states, and this is the lowest that a search found in this cell.", "The crystal comes out as a metal with its U, which suits insulators: a U favours moments, and an order of charges or orbitals that would open a gap can be missed."]}, "run_times": {"this_property": ["Our DFT code, r²SCAN+U single point with density of states, 2 runs (18 atoms, 7×7×7 k-mesh, 13×13×13 k-mesh for the density of states, spin-polarised): 4.3 to 7.2 min each on 16 vCPUs.", "Of these, the runs added for the analysis of the shells (methods run: r²SCAN+U) used 1.9 vCPU-hours.", "Of these, the runs added for the analysis of the Fermi level (methods run: r²SCAN+U) used 69 vCPU-minutes.", "A calculation may also rest on runs that weren't added for it."]}}